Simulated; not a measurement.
{"formula": "BaRuIn2Ga", "space_group": "P4/mmm", "property": "Bader charges", "method": {"name": "r²SCAN, with Bader's analysis of the density", "program": "our DFT code", "known_error": "In our tests on over 100 crystals, our DFT code's and VASP's mean charges of an element differed by 0.01 e in the median, and by about 0.3 e at most, in perchlorates, where our DFT code's match a calculation with all the electrons."}, "notes": ["A Bader charge is not an oxidation state: in a salt it's usually smaller, and in an alloy it also counts how the atoms share the space.", "Our own script averages the atoms' charges, and gives any maximum of the density on a bond between two like atoms of a non-metal or metalloid to those atoms.", "Electrons between the atoms, as in an electride, count as an atom's unless the density has a maximum there."], "values": {"mean_charges_e": {"Ba": 1.11, "Ru": -1.0, "In": -0.03, "Ga": -0.04}, "mean_basin_volumes_Å3": {"Ba": 29.2, "Ru": 22.8, "In": 27.5, "Ga": 23.4}}, "structure": {"cell": {"a": 5.172, "c": 4.876}, "sites": [["Ba", "1a", 0, 0, 0], ["Ru", "1d", 0.5, 0.5, 0.5], ["In", "2e", 0, 0.5, 0.5], ["Ga", "1c", 0.5, 0.5, 0]], "relaxed_in": "r²SCAN", "starting_structure": "a calculated one from the Alexandria database"}, "ground_state": {"method": "r²SCAN", "program": "our DFT code", "energy_above_hull_meV_per_atom": 105, "magnetic_order": "none"}, "run_times": {"this_property": ["Our DFT code, r²SCAN single point with Bader charges (5 atoms, 640 k-points): 16 s on 4 vCPUs (Intel Xeon)."]}}